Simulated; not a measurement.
{"formula": "SrMg(CO3)2", "space_group": "R-3", "property": "dielectric response", "method": {"name": "r²SCAN perturbation theory, at 0 K", "program": "dft", "known_error": "In our tests against measurements, in r²SCAN, electronic permittivities of main-group and closed-shell compounds were typically 4% too high (65 crystals), and static ones under 20 were 4% off (85, mostly measured at room temperature)."}, "notes": ["The indices and the reflectance, at normal incidence, hold well below the gap and above the vibrations, and the polarisability is by Clausius and Mossotti's relation. A single permittivity is a mean over directions, and the single index and the reflectance follow from the mean electronic permittivity. The principal indices are listed lowest first, and the birefringence is their spread.", "Tensors have x along a and y in the plane of a and b, and a Born tensor is that of the atom at its site's listed position, with a row for each direction of the field.", "The listed frequencies are harmonic, at Γ and transverse, with each degenerate set given once. Stability away from Γ wasn't calculated.", "The remaining notes are on the crystal's structure and ground state.", "The gap in r²SCAN is typically 20 to 30% too narrow, by our tests."], "structure": {"cell": {"a": 4.912, "c": 16.458}, "sites": [["Sr", "3a", 0, 0, 0], ["Mg", "3b", 0, 0, 0.5], ["C", "6c", 0, 0, 0.2397], ["O", "18f", 0.0469, 0.4406, 0.908]], "relaxed_in": "r²SCAN", "starting_structure": "a calculated one, made by putting other elements into a structure from the Materials Project or the Crystallography Open Database and relaxing it with the learned potential PET-OMat"}, "values": {"static_permittivity": 8.74, "electronic_permittivity": 2.61, "ionic_permittivity": 6.12, "refractive_index": 1.62, "principal_refractive_indices": [1.504, 1.67, 1.67], "birefringence": 0.166, "reflectance_below_the_gap": 0.056, "electronic_polarisability_Å3_per_formula_unit": 9.57, "static_permittivity_tensor": [[8.68, 0, 0], [0, 8.68, 0], [0, 0, 8.85]], "electronic_permittivity_tensor": [[2.79, 0, 0], [0, 2.79, 0], [0, 0, 2.26]], "born_charges_e": [{"site": "Sr", "mean": 2.49, "tensor": [[2.49, 0.13, 0], [-0.13, 2.49, 0], [0, 0, 2.47]]}, {"site": "Mg", "mean": 2.29, "tensor": [[2.39, -0.22, 0], [0.22, 2.39, 0], [0, 0, 2.08]]}, {"site": "C", "mean": 2.18, "tensor": [[3.08, -0.06, 0], [0.06, 3.08, 0], [0, 0, 0.36]]}, {"site": "O", "mean": -1.52, "tensor": [[-1.73, -0.57, -0.08], [-0.64, -1.96, 0.15], [-0.11, 0.08, -0.88]]}], "infrared_active_frequencies_cm-1": [90, 112, 225, 256, 353, 368, 717, 865, 1111, 1437], "permittivity_that_each_adds": [1.79, 2.1, 0.38, 0.1, 1.07, 0.28, 0.01, 0.03, 0.0, 0.37], "other_optical_frequencies_cm-1": [154, 180, 292, 331, 716, 872, 1111, 1453], "highest_polar_longitudinal_frequency_cm-1": 1579}, "ground_state": {"method": "r²SCAN", "program": "dft", "energy_above_hull_meV_per_atom": 10, "magnetic_order": "none"}, "notes_on_the_results": {"notes": ["Of the 6.12 that the ions add to the mean permittivity, 2.10 comes from the vibration at 112 cm⁻¹ (kinetic energy 47% Sr and 45% O), 1.79 from that at 90 cm⁻¹ (64% O and 33% Sr) and 1.07 from that at 353 cm⁻¹ (68% Mg and 29% O). The polar vibrations' mean frequency, weighted by what each adds and taken over inverse squares, is 123 cm⁻¹.", "The lowest optical vibration's kinetic energy is 64% O and 33% Sr, and the highest one's 74% C and 26% O.", "The structure's symmetry forbids piezoelectricity."]}, "run_times": {"this_property": ["r²SCAN DFPT Γ-point phonons, permittivity and Born charges with their ground state (10 atoms, 81 k-points, further k-points of its own for the field's response): 15 s on 16 vCPUs (AMD EPYC)."]}}